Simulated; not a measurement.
{"formula": "ZnGeN2", "space_group": "Pna2_1", "property": "second-order optical susceptibility", "method": {"name": "r²SCAN perturbation theory to third order, for the electrons at low frequency with the ions held", "program": "The DFT code, with our own scripts for the figures over directions", "known_error": "In our tests on 17 crystals with gaps over 1.5 eV in r²SCAN, a main entry was typically 15% from the one measured with infrared light and at worst 3 times it, in NaNO₂, and small entries were far rougher."}, "notes": ["The response has local fields but no excitons, and keeps r²SCAN's own gap, which is about 2.3 eV on its k-mesh, though a mesh can miss the band edges.", "d is half of χ⁽²⁾, in Voigt's notation with x, y and z along a, b and c. Symmetry, and Kleinman's at low frequency, gives the entries that aren't listed, and all change sign in the inverted crystal.", "A powder's d is Kurtz and Perry's root mean square over orientations, which ignores phase matching. The largest d is a size, without its sign.", "The remaining notes are on the crystal's structure and ground state.", "The gap in r²SCAN is typically 20 to 30% too narrow, by our tests."], "values": {"powder_d_pm_per_V": 2.83, "largest_d_with_pump_and_harmonic_polarised_alike_pm_per_V": 4.58, "light_polarised_for_that_d": "along c", "d_pm_per_V": {"d33": 4.58, "d31": -2.77, "d32": -2.74}, "refractive_indices_for_light_polarised": {"along a": 2.345, "along b": 2.336, "along c": 2.368}, "miller_ratio_pm_per_V": 0.031}, "measured": ["Measured on ZnGeN2 (Pna21): refractive index 2.34 (film, at 632.8 nm, in the basal plane, TM guided mode, assumed to be n_y).", "Measured on ZnGeN2 (Pna21): refractive index 2.46 (film, at 632.8 nm, along c, ellipsometry)."], "structure": {"cell": {"a": 5.447, "b": 6.425, "c": 5.187}, "sites": [["Zn", "4a", 0.0837, 0.1245, 0], ["Ge", "4a", 0.0766, 0.6254, 0.0009], ["N", "4a", 0.0661, 0.61, 0.3596], ["N", "4a", 0.0979, 0.1403, 0.393]], "relaxed_in": "r²SCAN", "starting_structure": "a measured one from the Crystallography Open Database"}, "ground_state": {"method": "r²SCAN", "program": "dft", "energy_above_hull_meV_per_atom": 0, "magnetic_order": "none"}, "notes_on_the_results": {"notes": ["Miller's ratio is the powder's d over the cube of the mean linear susceptibility. The run bounds its own numerical error at 0.15 pm/V in an entry of d."]}, "run_times": {"this_property": ["r²SCAN DFPT Raman tensors and χ⁽²⁾ with their ground state (16 atoms, 100 k-points, 800-point k-mesh for the field's response in a reduced basis): 51 min on 16 vCPUs (AMD EPYC)."]}}